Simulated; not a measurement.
{"material": "Nb(110) on SrF₂(110) (fluorite structure)", "family": "metal films on oxides and halides", "design": {"metal": "Nb(110)", "substrate": "SrF2(110)"}, "interface": "Nb(110) on SrF₂(110) (fluorite structure)", "metal_structure": "bcc", "model": "A clean film on a clean face, at 0 K. It is strained to a common cell with at least six of its atoms to a layer, and never to a smaller one or a multiple of that, even where the two lattices match, so it usually meets the face at many different sites. The work of adhesion is the work to part them, or twice the metal's surface energy if that is less. The contact angle follows from it by the Young–Dupré equation.", "method": "r²SCAN+rVV10 with PAW at 450 eV, in the DFT code. The learned potential PET-MAD searched for the face's reconstruction and the film's placing, and DFT relaxed the lowest that it found, with the ceramic's lower half held and the film's outer layers rigid. There is no dipole correction. Each material's crystal and surface energy, and an insulator's band edges, were calculated once beforehand, and aren't among this design's timed runs.", "check_against_measurements": {"summary": "The work of adhesion was compared with published wetting, mostly read at second hand (Harding 1970, Ogino 1973, Li 1992, Gladkikh 2015, and others). Nearly all is of liquid drops, whose works were divided by 0.78, the median ratio of the liquids' measured tensions to the calculated surface energies. On 46 pairs, changes were 0.73 J/m² off, against 0.84 for predicting none, but changes of substrate alone were no better than predicting none, and Fe, Co and Ni on silica came out about 1 J/m² too low. So the least change is supported only for a change of metal. A single contact angle, fitted to all pairs, does better, at 0.60. Pairs that reacted in the laboratory were left out, though some are allowed here, such as Ti on MgO. The angle was not scored, and the height and the barrier are unchecked. Three pairs that were found later, on Y₂O₃ and BaTiO₃, were missed by 0.4 to 0.6 J/m², and leave those figures nearly as they are. Only 16 of the listed crystals were compared, so the rest are unchecked, as are films of Sb, Bi and compounds.", "properties": {"work of adhesion": {"bar": "missed, with an error in a change of 0.73 J/m² where at most 0.45 was allowed, and 73% of signs right where 80% were needed", "least_change_taken_as_resolved": "0.8 J/m²"}}, "failed": {"a work of adhesion's change between two substrates": "an error in a change of 0.68 J/m², against a bar of 0.45 and 0.60 for predicting no change"}}, "work_of_adhesion_J_per_m2": 0.72, "work_to_part_J_per_m2": 0.72, "work_to_part_before_sides_relax_J_per_m2": 1.52, "work_to_part_by_PET_MAD_J_per_m2": 0.52, "given_back_as_sides_relax_J_per_m2": {"film": 0.26, "ceramic": 0.54}, "contact_angle_degrees": 135, "metal_surface_energy_J_per_m2": 2.48, "ceramic_surface_energy_mean_of_both_faces_J_per_m2": 0.75, "first_layer_above_highest_ceramic_atom_angstrom": 2.39, "first_layer_to_nearest_ceramic_atom": {"Nb–F": {"least_angstrom": 2.12, "mean_angstrom": 3.04, "film_atoms": 6, "film_atoms_near_the_least": 3, "near_means_within_angstrom": 0.35}, "Nb–Sr": {"least_angstrom": 3.23, "mean_angstrom": 3.55, "film_atoms": 6, "film_atoms_near_the_least": 2, "near_means_within_angstrom": 0.35}}, "in_the_top_angstrom_of_a_cell_of_the_bare_face": "2 F and 1 Sr", "area_angstrom2": 47.0, "film_principal_strains": [0.0097, 0.0097], "angle_as_laid_between_film_shortest_in_plane_bond_and_face_shortest_repeat_degrees": 19.5, "k_mesh": [5, 3, 1], "electron_barrier_with_HSE06_edges_eV": 2.71, "ceramic_HSE06_gap_on_its_mesh_eV": 9.11, "barrier_range_over_the_middle_atoms_eV": 0.64, "barrier_definition": "The bulk's HSE06 conduction edge, lined up on the electrostatic potential at the slab's middle atoms, less the slab's r²SCAN+rVV10 Fermi level. The range is the span of those atoms' line-ups. That span is between single sites of a thin, relaxed slab, and isn't the mean's error. In 173 test designs the innermost atoms alone moved the mean by at most about 0.25 eV.", "bulk_HSE06_and_r2SCAN_edges_seconds_on_16_CPUs": 8, "structure_relaxed_by_PET_MAD": {"cell_angstrom": [[0.0, 5.763, 0.0], [-8.151, 0.0, 0.0], [0.0, 0.0, 29.013]], "elements": ["F", "F", "Sr", "Sr", "F", "F", "F", "F", "Sr", "Sr", "F", "F", "F", "F", "Sr", "Sr", "F", "F", "F", "F", "Sr", "Sr", "F", "F", "F", "F", "Sr", "Sr", "F", "F", "Nb", "Nb", "Nb", "Nb", "Nb", "Nb", "Nb", "Nb", "Nb", "Nb", "Nb", "Nb", "Nb", "Nb", "Nb", "Nb", "Nb", "Nb", "Nb", "Nb", "Nb", "Nb", "Nb", "Nb"], "positions_angstrom": [[-2.037, 4.409, 5.5], [-6.113, 4.409, 5.5], [-4.076, 0.003, 5.627], [-0.001, 0.003, 5.627], [-2.037, 1.361, 5.502], [-6.112, 1.361, 5.502], [-4.076, 1.444, 7.546], [-0.001, 1.444, 7.546], [-2.04, 2.885, 7.472], [-6.116, 2.885, 7.472], [-4.076, 4.322, 7.543], [-0.001, 4.322, 7.543], [-2.038, 4.322, 9.581], [-6.113, 4.322, 9.581], [-4.075, 0.0, 9.581], [0.0, 0.0, 9.581], [-2.038, 1.441, 9.581], [-6.113, 1.441, 9.581], [-3.961, 1.476, 11.606], [-8.312, 1.453, 11.652], [-2.046, 2.915, 11.574], [-6.091, 2.803, 11.598], [-4.074, 4.307, 11.606], [-8.118, 4.288, 11.787], [-2.116, 4.366, 14.077], [-5.202, 3.623, 14.129], [-4.072, 5.757, 13.53], [-0.125, 5.813, 13.662], [-2.138, 1.458, 14.07], [-6.175, 0.826, 13.043], [-4.966, 6.436, 16.716], [-5.072, 9.299, 16.213], [-7.768, 8.278, 16.688], [-10.434, 7.312, 16.286], [-7.746, 5.361, 16.847], [-10.447, 10.14, 16.311], [-3.65, 5.393, 18.771], [-3.651, 8.296, 18.754], [-6.358, 7.347, 18.861], [-9.136, 6.336, 18.833], [-6.349, 10.201, 18.868], [-9.132, 9.205, 18.827], [-5.022, 6.354, 21.183], [-5.022, 9.236, 21.183], [-7.739, 8.276, 21.183], [-10.456, 7.315, 21.183], [-7.739, 5.394, 21.183], [-10.456, 10.197, 21.183], [-3.664, 5.394, 23.513], [-3.664, 8.276, 23.513], [-6.381, 7.315, 23.513], [-9.098, 6.354, 23.513], [-6.381, 10.197, 23.513], [-9.098, 9.236, 23.513]]}, "structure_relaxed_by_DFT": {"cell_angstrom": [[0.0, 5.763, 0.0], [-8.151, 0.0, 0.0], [0.0, 0.0, 29.013]], "elements": ["F", "F", "Sr", "Sr", "F", "F", "F", "F", "Sr", "Sr", "F", "F", "F", "F", "Sr", "Sr", "F", "F", "F", "F", "Sr", "Sr", "F", "F", "F", "F", "Sr", "Sr", "F", "F", "Nb", "Nb", "Nb", "Nb", "Nb", "Nb", "Nb", "Nb", "Nb", "Nb", "Nb", "Nb", "Nb", "Nb", "Nb", "Nb", "Nb", "Nb", "Nb", "Nb", "Nb", "Nb", "Nb", "Nb"], "positions_angstrom": [[-2.037, 4.409, 5.5], [-6.113, 4.409, 5.5], [-4.076, 0.003, 5.627], [-0.001, 0.003, 5.627], [-2.037, 1.361, 5.502], [-6.112, 1.361, 5.502], [-4.076, 1.444, 7.546], [-0.001, 1.444, 7.546], [-2.04, 2.885, 7.472], [-6.116, 2.885, 7.472], [-4.076, 4.322, 7.543], [-0.001, 4.322, 7.543], [-2.038, 4.322, 9.581], [-6.113, 4.322, 9.581], [-4.075, 0.0, 9.581], [0.0, 0.0, 9.581], [-2.038, 1.441, 9.581], [-6.113, 1.441, 9.581], [-3.97, 1.49, 11.568], [-8.345, 1.51, 11.59], [-2.088, 2.937, 11.648], [-6.1, 2.812, 11.609], [-4.079, 4.323, 11.547], [-8.165, 4.272, 11.675], [-2.162, 4.372, 13.894], [-5.053, 3.433, 13.971], [-4.157, 5.763, 13.474], [-0.149, 5.814, 13.503], [-2.157, 1.436, 13.915], [-6.213, 0.515, 12.58], [-4.899, 6.326, 16.61], [-5.023, 9.163, 16.094], [-7.666, 8.196, 16.5], [-10.348, 7.244, 16.189], [-7.667, 5.267, 16.622], [-10.382, 10.077, 16.18], [-3.564, 5.314, 18.609], [-3.573, 8.228, 18.569], [-6.312, 7.273, 18.678], [-9.061, 6.257, 18.634], [-6.288, 10.127, 18.66], [-9.075, 9.13, 18.627], [-4.96, 6.289, 20.928], [-4.96, 9.171, 20.928], [-7.677, 8.21, 20.928], [-10.394, 7.25, 20.928], [-7.677, 5.328, 20.928], [-10.394, 10.131, 20.928], [-3.601, 5.328, 23.258], [-3.601, 8.21, 23.258], [-6.318, 7.25, 23.258], [-9.035, 6.289, 23.258], [-6.318, 10.131, 23.258], [-9.035, 9.171, 23.258]]}, "notes_on_the_results": {"warnings": ["The ceramic's top, from which the height is taken, is at its highest F, and 0.31 Å above the bare face's. Of the atoms in its outer 1 Å, 3 of 4 F have risen by 0.23 to 0.31 Å and 1 of 4 F has sunk by 1.07 Å. The rest have kept their heights within 0.1 Å."]}, "run_times": ["search of a film's placings with PET-MAD (54 atoms): 65 s on 16 vCPUs (AMD EPYC).", "r²SCAN+rVV10 relaxation of a slab, 5 runs (24 to 54 atoms): 27 to 245 s each on 16 vCPUs (AMD EPYC).", "r²SCAN+rVV10 levels of a slab (54 atoms): 27 s on 16 vCPUs (AMD EPYC)."]}